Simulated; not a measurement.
{"property": "the formation energy and dipole of a step, from a vicinal face", "crystal": "fcc Al", "terrace": "(111)", "step": "the open step along [11-2]", "vicinal_face": "(354)", "PBEsol_sizes_ang": {"terraces' width": 11.36, "step's period": 4.92, "step's height": 2.32}, "series": ["The open step along [11-2] on Al(111), by the terraces' width", "The open step along [11-2] between (111) terraces, on the (354) faces of fcc crystals, by the crystal"], "method": "Plane-wave PAW DFT in VASP 6.6.1, in r²SCAN+rVV10, PBEsol, RPBE and LDA, with the dataset Al (made for PBE), a cutoff of 400 eV and 0.6 eV of first-order Methfessel–Paxton smearing, from which the energies are extrapolated to none. In rVV10, b is 11.95. PBEsol relaxed the atoms, keeping their symmetry, until no force passed 0.006 eV/Å, with rough real-space projectors and 44 k-points in the whole zone. Each method's energy is a single point on that structure, stretched to the method's own bulk lattice, on 128 k-points in PBEsol and as dense a mesh in the others. Each slab's energy includes a small correction for the truncation of its Ewald sum. The runs have no spin. There is no spin–orbit, zero-point or thermal term. No reconstruction was tried, though some real faces and edges have one.", "definitions": "A vicinal face is a regular staircase of terraces and steps, each one layer high. The step's energy is the face's energy less that of its terraces, for each period or length of step, so it includes the steps' interaction at this spacing. The terraces' part is read from a straight line through the energies of relaxed flat slabs of 6 to 16 layers, whose single points have 1521 k-points, at as many Al atoms for the area projected on the terrace. That fit, and the mean that gives the terrace's work function, weight the thicker slabs more. The dipole is the fall in the work function from the flat terrace's, times the face's area for each period of step and the vacuum's permittivity, and is positive with its positive end outward. Each slab was cut from the bulk crystal with a centre of inversion, so that its two faces are alike, and no atom is held. Lengths are in Å, and atoms are listed from the outermost in. Neighbours are those within 3.41 Å as cut. An atom's move and the mean change in its distances to them are from the slab as cut.", "known_errors": "This method missed our check against 13 measured step energies, some of which are free energies at high temperature. r²SCAN+rVV10's median error was 17% (PBEsol 11%, LDA 14%, RPBE 41%), within our mark of 20%, but only 61% of clearly different pairs came in the right order, where we asked for 80%. Its eight values on Cu, Ag, Pt and Pb were all within 20%, and two on TiN(100) within 31%. On Nb(110) it was five times the measured value, whose surface probably held oxygen. Its dipoles were 28% under the measured one on Cu(111), and 76% under on Pt(111). In PBEsol tests, steps' energies on Cu(111), Cu(100), Ru(0001), Mo(110) and Ir(111) stayed within ±1.5% in slabs 16 to 24 Å thick. Al's were up to 17% higher at 18 Å than at 24 Å with a denser k-mesh and wider smearing, and their dipoles were up to 3.5 times as large, or of the other sign. From 24 to 36 Å, four of Al's then stayed within ±3%, though their dipoles still moved by 10 to 28%. One on Ir(110) varied by ±9% from 18 to 30 Å, one on Pb(100) by ±10% from 18 to 24 Å, and one on Pb(111) by ±13% from 18 to 36 Å. On wide terraces of Cu and Ag, a k-mesh 1.7 times as dense each way moved them by 1 to 3%. Relaxing in each method moved those on Cu, Ru, Mo and TiN(100) by at most 0.5%. None of 13 steps found a lower structure when shaken in a cell twice as long.", "step_energy_meV_per_period": {"r²SCAN+rVV10": 498, "PBEsol": 468, "RPBE": 382, "LDA": 454}, "step_energy_meV_per_ang": {"r²SCAN+rVV10": 102.2, "PBEsol": 95.1, "RPBE": 76.7, "LDA": 92.9}, "changes_in_PBEsol's_energy_per_period_in_numerical_checks": {"a slab about 18 Å thick in place of 24": "+24 meV (5%)", "a k-mesh about 1.25 times as coarse each way": "+4 meV (1%)", "the two flat slabs of the nearest thicknesses in place of the line through all": "-5 meV (1%)"}, "vicinal_face's_surface_energy_J_per_m2": {"r²SCAN+rVV10": 1.212, "PBEsol": 1.078, "RPBE": 0.836, "LDA": 1.083}, "vicinal_face's_work_function_eV": {"PBEsol": 4.14, "RPBE": 4.03, "LDA": 4.25}, "left_out": "That work function and the dipole aren't given in r²SCAN+rVV10, where the runs met their tolerance on the energy before the densities had settled enough for those.", "change_in_PBEsol's_dipole_on_the_thinner_slab": "-0.033 debye (60%)", "in_PBEsol": {"missing_neighbours_per_period_beyond_the_terraces'": 4.0, "estimate_from_the_terrace's_energy_and_square_roots_of_neighbour_counts_meV_per_period": 642, "fall_in_the_step's_energy_by_relaxation_meV_per_period": 73, "slab": {"face": "(354)", "atoms": {"Al": 83}, "thickness_in_the_terrace's_layers": 10.4, "cell_ang": [[4.919, 0.0, 0.0], [-1.64, 11.593, 0.0], [0.0, 0.0, 35.3]], "upper_face's_atoms_that_lack_neighbours": ["Al at -0.78 10.53 29.18; 6 neighbours; moved by +0.04 -0.14 -0.11; bonds -2.5%", "Al at 1.67 9.26 28.96; 8 neighbours; moved by +0.03 -0.01 -0.05; bonds -0.6%", "Al at -0.80 7.82 28.68; 9 neighbours; moved by +0.02 -0.06 -0.05; bonds -0.6%", "Al at 1.65 6.50 28.43; 9 neighbours; moved by +0.01 +0.01 -0.01; bonds -0.4%", "Al at 4.10 5.10 28.17; 9 neighbours; moved by +0.00 +0.00 +0.01; bonds -0.3%", "Al at 1.64 3.74 27.90; 9 neighbours; moved by +0.00 +0.03 +0.03; bonds -0.2%", "Al at 4.10 2.36 27.63; 9 neighbours; moved by +0.00 +0.04 +0.04; bonds -0.2%", "Al at 1.64 0.97 27.47; 10 neighbours; moved by +0.00 +0.04 +0.17; bonds +1.0%", "Al at 2.44 11.19 27.07; 11 neighbours; moved by -0.02 +0.07 +0.05; bonds +0.3%"]}}, "terrace's_surface_energy_J_per_m2": {"r²SCAN+rVV10": 1.091, "PBEsol": 0.966, "RPBE": 0.746, "LDA": 0.974}, "terrace's_work_function_eV": {"r²SCAN+rVV10": 4.14, "PBEsol": 4.1, "RPBE": 3.98, "LDA": 4.21}, "bulk_lattices_ang": {"r²SCAN+rVV10": {"a": 3.983}, "PBEsol": {"a": 4.016}, "RPBE": {"a": 4.061}, "LDA": {"a": 3.99}}, "doubts": ["Some of these results are doubtful; see the notes after them."], "notes_on_the_results": {"doubts": ["The thinner slab moves PBEsol's dipole of -0.055 debye by 0.033, so the dipoles are only rough."]}, "run_times": ["r²SCAN+rVV10 fit of a bulk lattice, in VASP (1 atoms): 88 s on 16 vCPUs (AMD EPYC).", "PBEsol fit of a bulk lattice, in VASP (1 atoms): 15 s on 16 vCPUs (AMD EPYC).", "RPBE fit of a bulk lattice, in VASP (1 atoms): 16 s on 16 vCPUs (Intel Xeon).", "LDA fit of a bulk lattice, in VASP (1 atoms): 16 s on 16 vCPUs (AMD EPYC).", "PBEsol relaxation of a slab, in VASP, 2 runs (62 to 83 atoms): 536 to 861 s each on 32 vCPUs (Intel Xeon).", "r²SCAN+rVV10 single point of a slab, in VASP (83 atoms): 10,144 s on 32 vCPUs (AMD EPYC).", "PBEsol relaxation of a slab, in VASP, 11 runs (6 to 16 atoms): 80 to 439 s each on 16 vCPUs (AMD EPYC, Intel Xeon).", "r²SCAN+rVV10 single point of a slab, in VASP, 13 runs (6 to 16 atoms): 150 to 784 s each on 16 vCPUs (AMD EPYC, Intel Xeon).", "PBEsol single point of a slab, in VASP, 3 runs (62 to 83 atoms): 1,398 to 3,130 s each on 32 vCPUs (AMD EPYC, Intel Xeon).", "PBEsol single point of a slab, in VASP, 11 runs (6 to 16 atoms): 47 to 409 s each on 16 vCPUs (AMD EPYC, Intel Xeon).", "RPBE single point of a slab, in VASP (83 atoms): 4,177 s on 32 vCPUs (AMD EPYC).", "RPBE single point of a slab, in VASP, 12 runs (6 to 16 atoms): 39 to 521 s each on 16 vCPUs (AMD EPYC, Intel Xeon).", "LDA single point of a slab, in VASP (83 atoms): 3,087 s on 32 vCPUs (Intel Xeon).", "LDA single point of a slab, in VASP, 11 runs (6 to 16 atoms): 32 to 295 s each on 16 vCPUs (AMD EPYC, Intel Xeon)."]}